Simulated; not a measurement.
{"material": "amorphous SiO₂/largely crystalline HfO₂ with an oxide layer of La, at 3.6×10¹⁴ cations/cm²", "family": "thinner and thicker dipole layers between amorphous silica and largely crystalline hafnia", "design": {"dopant": "La", "codopant": null, "share": 50, "cations": 4}, "added_cations_1e14_per_cm2": {"La": 3.63}, "method": "Learned potentials made this structure. NEP89 quenched the two films, and PET-MAD relaxed them, and then, with every mass set to 25 u, melted the middle of the stack at 5000 K, held it at 3200 K for 4.5 ps, cooled it to 1400 K in 9 ps and then to 100 K, and relaxed it. r²SCAN at 500 eV (PAW, Γ point, dipole correction) then relaxed it for up to 12 steps, towards 0.12 eV/Å. Atoms tagged 0 stayed where the potentials put them, and those tagged 2 moved as one body. The undoped stacks' and crystalline oxides' values were calculated beforehand in the DFT code, with the same PAW files. A threshold shift is the vacuum step of a blank, which is the same stack with a layer of HfO₂, less this stack's. The blank's layer has as many cations as this one. What HSE06 adds to the blank is taken from a blank with eight. No cell was tested for whether bonds still join the silica to the hafnia.", "check_against_measurements": "At this dose the method failed its check. With La, Al and Y, mean shifts from the blank were 0.165 V off, where predicting no shift gives 0.166, though the three came out in the measured order. From the stack with no layer, which wasn't the check's zero, they were 0.05 V off. The measured values were interpolated or scaled from other doses, and the other elements and quantities are unchecked at this one. Measured with La alone, in other stacks: −55 mV for each 10¹⁴/cm² (Suarez-Segovia et al., IEEE Electron Device Letters), and −0.35 V from a cap of unknown dose (Sato et al., VLSI Symposium 2008).", "limits": "There is no silicon channel, gate metal or fixed charge, and the layer was put at the interface by hand. The potentials have no explicit long-range electrostatics. PET-MAD's energies favour large dipoles more than r²SCAN's do, so it probably exaggerates differences between layers. The slab's free faces can set its gap. The melt's height is fixed by an assumed volume for each oxide, which the added thickness mostly repeats.", "note": "This is one small glass. Its step scatters from glass to glass by 0.6 to 1.2 V, depending on the layer, so only the mean of many is a prediction. A state's shares are as the DFT code divides it among the atoms, and another division would give other shares.", "zero_of_the_shifts": "The blank only adds HfO₂ to HfO₂, which should shift nothing, yet its vacuum step lies 0.21 ± 0.05 V from that of the stack with no layer, for an unknown cause. So the zero of these shifts is unsure by about that much, and those from the blank were mostly more negative than the measured ones.", "threshold_shift_of_all_cells_V": {"mean": -0.358, "standard_error": 0.069, "cells": 128, "mean_from_the_stack_with_no_layer": -0.145}, "r2SCAN": {"vacuum_step_hafnia_less_silica_eV": -2.136, "slab_gap_eV": 3.094, "highest_filled_state_shares": {"Si": 0.03, "O": 0.94, "Hf": 0.0, "La": 0.03}, "lowest_empty_state_shares": {"Si": 0.0, "O": 0.46, "Hf": 0.54, "La": 0.0}, "threshold_shift_V": 0.735, "largest_force_left_eV_per_angstrom": 0.057, "dopants": {"La": {"effective_coordination_number": 5.93, "oxygen_bond_angstrom": 2.501, "share_of_its_oxygens_on_Si": 0.62, "share_of_its_oxygens_on_Hf": 0.62}}, "Si_O_Si_bridges": 40, "oxygens_on_one_Si": 16, "O_O_bonds": 0}, "structure_from_the_learned_potentials": {"cell_angstrom": [10.5, 10.5, 28.0], "elements": "Si O O Si Si Si Si O O Si Si O Si O O O O O O Si O O Si O O O O Si O Si O Si O O O O O O Si O O O Si O Si O Si Si O Si O Si Si O O Si O O O O O O O Si O Si O O O O O O O O O Hf Hf Hf O O O Hf O Hf O Hf O Hf Hf Hf O O O Hf O O Hf Hf O O Hf Hf O O O Hf O O Hf O O Hf O O O O O Hf Hf O O Hf O O Hf O O Hf Hf O O O O O O O O O O O Hf O O O O La La O O La O O La O", "tags": "0001100000110101011101100110010111110111010011111000110111100100101010101212122222122221221121121121212111221112112121221122122221112112112111221111111111", "positions_angstrom": [[0.76, 0.581, 5.891], [4.452, 4.374, 8.057], [8.65, 3.185, 6.78], [8.491, 1.57, 15.21], [8.241, 1.654, 12.197], [4.683, 7.5, 6.59], [5.706, 1.906, 5.983], [0.191, 9.733, 6.598], [2.17, 0.05, 5.238], [8.631, 1.666, 6.191], [3.889, 8.774, 11.644], [3.982, 7.577, 10.564], [9.533, 9.768, 7.74], [9.203, 5.564, 14.011], [4.379, 6.017, 5.978], [8.232, 3.236, 12.165], [1.183, 1.844, 6.816], [1.271, 1.114, 10.232], [6.891, 0.96, 11.562], [0.011, 0.17, 10.578], [5.341, 3.475, 5.719], [5.704, 10.235, 9.446], [2.826, 3.541, 12.089], [3.704, 10.429, 7.493], [3.813, 7.754, 7.946], [3.084, 9.97, 10.942], [8.537, 0.997, 13.683], [9.352, 4.511, 7.384], [2.787, 3.875, 6.08], [9.213, 8.042, 15.901], [4.206, 8.718, 5.6], [7.952, 7.454, 10.616], [10.077, 9.961, 9.216], [6.952, 1.58, 15.695], [9.444, 1.143, 11.233], [7.649, 9.036, 10.799], [7.197, 1.58, 5.441], [3.199, 8.415, 13.041], [3.242, 4.317, 9.174], [7.594, 6.541, 11.896], [8.646, 0.603, 7.433], [3.63, 4.012, 10.722], [1.56, 3.396, 7.028], [2.054, 3.38, 8.573], [2.995, 7.321, 9.288], [8.849, 4.981, 16.698], [9.573, 4.604, 15.26], [2.798, 1.019, 10.704], [1.559, 8.012, 9.65], [7.62, 7.162, 7.739], [9.89, 1.242, 5.198], [4.726, 0.668, 8.524], [6.412, 10.071, 10.915], [2.967, 1.883, 12.06], [8.622, 8.436, 7.736], [0.506, 7.893, 10.908], [7.204, 6.89, 9.289], [3.833, 1.522, 9.568], [5.074, 4.974, 19.176], [9.582, 4.357, 8.98], [0.354, 4.46, 6.748], [1.314, 4.024, 12.088], [4.675, 0.869, 5.264], [4.265, 4.461, 6.432], [0.334, 9.396, 11.548], [3.661, 10.243, 5.868], [2.582, 5.786, 9.176], [8.454, 5.859, 7.155], [7.19, 3.383, 17.929], [5.608, 1.663, 7.6], [5.534, 7.455, 14.088], [6.298, 7.531, 6.852], [10.371, 5.034, 19.15], [6.588, 1.525, 22.8], [5.78, 9.534, 16.221], [5.15, 1.524, 21.274], [3.611, 2.393, 14.938], [10.405, 5.019, 21.27], [6.262, 10.273, 20.987], [9.033, 5.018, 22.738], [3.736, 6.779, 20.795], [10.4, 1.524, 21.271], [7.57, 6.574, 18.25], [5.147, 8.525, 21.28], [3.734, 10.277, 20.792], [7.735, 10.272, 22.372], [8.994, 3.264, 20.787], [3.787, 6.661, 18.608], [7.738, 6.772, 22.372], [7.738, 3.269, 22.37], [10.141, 8.67, 14.751], [10.295, 7.151, 16.735], [3.777, 8.529, 22.752], [6.825, 5.084, 16.984], [3.874, 0.153, 17.449], [8.988, 6.774, 20.788], [2.627, 10.238, 18.801], [5.728, 0.932, 17.137], [1.336, 8.524, 22.799], [5.225, 6.647, 17.057], [2.485, 6.774, 22.377], [7.647, 2.254, 19.323], [6.271, 3.272, 20.979], [9.688, 1.706, 19.053], [10.084, 8.556, 19.196], [3.891, 3.299, 18.63], [1.022, 3.272, 20.979], [6.594, 5.02, 22.8], [9.491, 10.322, 18.236], [4.588, 2.749, 16.707], [6.543, 4.841, 15.07], [2.487, 3.272, 22.373], [1.864, 2.17, 15.658], [7.8, 7.34, 15.48], [1.014, 6.774, 20.986], [5.29, 8.353, 19.107], [1.012, 10.275, 20.986], [9.537, 6.693, 18.543], [2.483, 10.275, 22.376], [9.029, 8.524, 22.742], [0.947, 10.374, 17.698], [7.104, 6.313, 13.882], [3.778, 1.524, 22.748], [3.743, 3.27, 20.791], [6.451, 8.177, 17.537], [6.263, 6.775, 20.989], [1.341, 5.021, 22.799], [10.399, 8.524, 21.272], [5.154, 5.021, 21.275], [8.475, 8.91, 17.126], [5.408, 1.785, 19.148], [7.429, 0.492, 18.31], [8.984, 10.274, 20.785], [2.676, 8.373, 15.549], [3.812, 0.455, 14.59], [6.589, 8.523, 22.802], [3.549, 3.832, 13.533], [2.728, 4.91, 18.093], [1.336, 1.527, 22.801], [2.354, 2.042, 18.756], [4.349, 8.928, 14.712], [2.612, 8.248, 18.704], [3.782, 5.023, 22.744], [9.028, 1.519, 22.745], [0.884, 6.84, 12.055], [9.801, 4.636, 11.186], [1.268, 10.388, 15.373], [0.669, 4.754, 15.544], [9.484, 0.739, 16.236], [1.315, 6.74, 14.285], [5.366, 9.385, 11.968], [9.229, 3.023, 15.134], [0.708, 3.355, 17.588], [9.566, 7.294, 10.36]]}, "structure_after_r2SCAN": {"cell_angstrom": [10.5, 10.5, 28.0], "elements": "Si O O Si Si Si Si O O Si Si O Si O O O O O O Si O O Si O O O O Si O Si O Si O O O O O O Si O O O Si O Si O Si Si O Si O Si Si O O Si O O O O O O O Si O Si O O O O O O O O O Hf Hf Hf O O O Hf O Hf O Hf O Hf Hf Hf O O O Hf O O Hf Hf O O Hf Hf O O O Hf O O Hf O O Hf O O O O O Hf Hf O O Hf O O Hf O O Hf Hf O O O O O O O O O O O Hf O O O O La La O O La O O La O", "tags": "0001100000110101011101100110010111110111010011111000110111100100101010101212122222122221221121121121212111221112112121221122122221112112112111221111111111", "positions_angstrom": [[0.76, 0.581, 5.891], [4.452, 4.374, 8.057], [8.65, 3.185, 6.78], [8.879, 1.291, 14.913], [8.302, 1.645, 12.023], [4.683, 7.5, 6.59], [5.706, 1.906, 5.983], [0.191, 9.733, 6.598], [2.17, 0.05, 5.238], [8.631, 1.666, 6.191], [3.888, 8.752, 11.59], [4.004, 7.572, 10.51], [9.533, 9.768, 7.74], [9.461, 5.247, 13.787], [4.379, 6.017, 5.978], [8.249, 3.226, 12.107], [1.183, 1.844, 6.816], [1.297, 1.219, 10.358], [6.883, 0.913, 11.613], [0.028, 0.23, 10.497], [5.341, 3.475, 5.719], [5.695, 10.231, 9.469], [3.008, 3.607, 12.104], [3.704, 10.429, 7.493], [3.813, 7.754, 7.946], [3.09, 10.001, 10.984], [8.955, 0.897, 13.338], [9.352, 4.511, 7.384], [2.787, 3.875, 6.08], [9.537, 7.75, 15.429], [4.206, 8.718, 5.6], [8.021, 7.426, 10.553], [10.236, 9.971, 9.134], [7.324, 1.239, 15.31], [9.328, 1.212, 10.842], [7.648, 8.982, 10.829], [7.197, 1.58, 5.441], [3.198, 8.315, 12.959], [3.243, 4.328, 9.153], [7.842, 6.361, 11.748], [8.646, 0.603, 7.433], [3.701, 4.003, 10.674], [1.56, 3.396, 7.028], [2.054, 3.38, 8.573], [2.99, 7.32, 9.262], [9.14, 4.805, 16.478], [9.867, 4.357, 15.067], [2.841, 1.051, 10.742], [1.603, 8.085, 9.602], [7.62, 7.162, 7.739], [9.89, 1.242, 5.198], [4.726, 0.668, 8.524], [6.42, 10.029, 10.929], [3.073, 1.919, 12.111], [8.622, 8.436, 7.736], [0.515, 7.959, 10.827], [7.184, 6.897, 9.273], [3.841, 1.527, 9.574], [5.622, 4.564, 18.664], [9.582, 4.357, 8.98], [0.354, 4.46, 6.748], [1.548, 4.22, 12.247], [4.675, 0.869, 5.264], [4.265, 4.461, 6.432], [0.322, 9.462, 11.491], [3.661, 10.243, 5.868], [2.557, 5.785, 9.182], [8.454, 5.859, 7.155], [7.718, 2.956, 17.529], [5.608, 1.663, 7.6], [5.685, 7.046, 13.752], [6.298, 7.531, 6.852], [10.807, 4.66, 18.712], [7.055, 1.141, 22.358], [6.204, 9.203, 15.824], [5.617, 1.14, 20.832], [3.962, 2.101, 14.553], [10.872, 4.635, 20.828], [6.729, 9.888, 20.546], [9.5, 4.634, 22.296], [4.203, 6.395, 20.353], [10.867, 1.139, 20.83], [7.919, 6.308, 17.967], [5.614, 8.141, 20.838], [4.201, 9.893, 20.35], [8.202, 9.888, 21.93], [9.461, 2.879, 20.345], [4.166, 6.343, 18.193], [8.205, 6.387, 21.931], [8.206, 2.884, 21.928], [10.454, 8.424, 14.31], [10.647, 6.843, 16.214], [4.244, 8.145, 22.31], [7.073, 4.742, 16.871], [4.313, -0.249, 17.103], [9.455, 6.389, 20.346], [3.018, 9.865, 18.393], [6.126, 0.584, 16.743], [1.803, 8.14, 22.358], [5.593, 6.39, 16.689], [2.952, 6.389, 21.935], [8.088, 1.828, 18.921], [6.738, 2.888, 20.537], [10.137, 1.288, 18.654], [10.512, 8.14, 18.748], [4.261, 2.913, 18.214], [1.489, 2.887, 20.537], [7.061, 4.635, 22.358], [9.933, 9.907, 17.828], [4.949, 2.37, 16.326], [6.799, 4.503, 14.965], [2.954, 2.887, 21.932], [2.23, 1.833, 15.273], [8.078, 7.118, 15.044], [1.481, 6.389, 20.544], [5.684, 8.028, 18.727], [1.479, 9.89, 20.544], [9.928, 6.277, 18.044], [2.95, 9.89, 21.934], [9.496, 8.139, 22.301], [1.364, 10.0, 17.248], [7.273, 5.918, 13.67], [4.245, 1.14, 22.307], [4.21, 2.886, 20.349], [6.868, 7.879, 17.169], [6.73, 6.39, 20.547], [1.808, 4.637, 22.358], [10.866, 8.14, 20.83], [5.621, 4.637, 20.834], [8.871, 8.571, 16.713], [5.846, 1.432, 18.732], [7.84, 0.09, 17.904], [9.452, 9.89, 20.344], [3.09, 8.019, 15.397], [4.21, 0.161, 14.295], [7.056, 8.138, 22.361], [3.883, 3.842, 13.453], [3.176, 4.549, 17.761], [1.803, 1.143, 22.359], [2.764, 1.626, 18.382], [4.697, 8.605, 14.483], [2.975, 7.869, 18.374], [4.249, 4.638, 22.303], [9.495, 1.134, 22.303], [0.897, 6.841, 11.899], [9.898, 4.652, 11.164], [1.646, 10.004, 14.88], [0.966, 4.443, 15.336], [9.889, 0.411, 15.857], [1.679, 6.345, 14.003], [5.372, 9.315, 11.972], [9.557, 2.766, 15.044], [1.04, 2.858, 17.177], [9.611, 7.382, 10.198]]}, "run_times": ["melt and quench of 2 cells with the learned potential PET-MAD, 64 runs (154 atoms): 1,943 to 4,357 s each on 4 vCPUs (AMD EPYC, Intel Xeon).", "r²SCAN relaxation, 128 runs (154 atoms): 103 to 865 s each on 16 vCPUs (AMD EPYC, Intel Xeon).", "HSE06 single point, 4 runs (154 atoms): 361 to 417 s each on 16 vCPUs (AMD EPYC)."]}